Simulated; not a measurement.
{"formula": "BaRh2Ga2", "space_group": "Fddd", "property": "electric field gradients and quadrupole couplings", "method": {"name": "r²SCAN", "program": "dft", "known_error": "In our tests on 74 crystals, 83 quadrupole couplings of various elements lay typically 10% from the measured ones, and within 25% four times in five, though small ones can be far off."}, "notes": ["The gradients are for atoms at rest. Vzz is the tensor's principal value of largest size. A coupling is the size of eQVzz/h, for the isotope's tabulated quadrupole moment Q (Stone, IAEA, INDC(NDS)-0833, 2021)."], "caution": "Some of these results are doubtful; see the notes after them.", "structure": {"origin_choice": 2, "cell": {"a": 6.045, "b": 10.695, "c": 13.329}, "sites": [["Ba", "8a", 0.125, 0.125, 0.125], ["Rh", "16g", 0.125, 0.125, 0.5051], ["Ga", "16f", 0.125, 0.449, 0.125]], "relaxed_in": "r²SCAN", "starting_structure": "a calculated one, made by putting other elements into a structure from the Materials Project or the Crystallography Open Database and relaxing it with the learned potential PET-OMat"}, "values": {"sites": {"Ba": {"Vzz_1e21_V_per_m2": 11.5, "asymmetry": 0.95, "isotope": "137Ba", "quadrupole_coupling_size_MHz": 65.6, "highest_NQR_line_MHz": 37.5}, "Rh": {"Vzz_1e21_V_per_m2": 8.51, "asymmetry": 0.0}, "Ga": {"Vzz_1e21_V_per_m2": 12.0, "asymmetry": 0.79, "Vzz_axis": "at 85° to its shortest bond (to Rh)", "isotope": "69Ga", "quadrupole_coupling_size_MHz": 49.5, "highest_NQR_line_MHz": 27.2}}}, "ground_state": {"method": "r²SCAN", "program": "dft", "energy_above_hull_meV_per_atom": 0, "magnetic_order": "none"}, "notes_on_the_results": {"notes": ["By Löwdin's projections, Ga's p orbital along the axis of Vzz holds 0.58 electrons, and the two across it 0.75 each on average. These counts move charge from anions to cations, so they compare only between sites with like neighbours, and to about 0.03 electron. In our tests an imbalance of under 0.2 electron followed the gradient poorly.", "At Ba and Rh, a coarser mesh of k-points may change the gradient by up to a quarter, or by 0.04 × 10²¹ V/m² where it is small.", "Where the asymmetry is near 1, Vzz's sign and axis say little.", "The remaining notes are on the crystal's structure and ground state.", "The ground state's bands, in r²SCAN, touch or overlap only slightly, and that functional can close a real gap."]}, "run_times": {"this_property": ["r²SCAN single point with electric field gradients, 2 runs (10 atoms): 18 s (864 k-points) and 27 s (1,920 k-points) on 16 vCPUs (AMD EPYC).", "r²SCAN single point (10 atoms, 8×8×8 k-mesh): 13 s on 16 vCPUs (AMD EPYC).", "Together these used 15 vCPU-minutes."]}}